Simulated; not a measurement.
{"formula": "Pr6N3S4Br", "space_group": "Pnma", "property": "elastic stiffness", "method": {"name": "r²SCAN, from the stresses under strains of about 1% with the atoms relaxed, at 0 K", "program": "our DFT code", "known_error": "In our tests of r²SCAN on semiconductors and insulators without moments, the bulk modulus was typically 6% from the measured one (167 crystals), and the shear modulus 4%, mostly too high (57)."}, "notes": ["The constants are the independent ones, in Voigt's notation, with x along a and y in the plane of a and b.", "The first three moduli are a polycrystal's, as Hill's means of Reuss's and Voigt's bounds, and they give the sound speeds and the Debye temperature. The hydrostatic bulk modulus is a single crystal's, in the limit of zero pressure. The minimum conductivity is Cahill's estimate of what vibrations alone would carry in the same solid fully disordered, at high temperature, and isn't the crystal's.", "An elastically stable crystal can still have unstable vibrations.", "With 4f held in the core, any softening from those electrons' order or their response to a strain is left out. In our tests on 19 such crystals of trivalent lanthanides, eight of them elements, the bulk modulus was typically 4% from the measured one.", "The remaining notes are on the crystal's structure and ground state.", "Pr is calculated as trivalent, with its 4f electrons held in the core, so their moment and levels are left out. Its PAW file is pslibrary's, regenerated with an added f projector that was set by agreement with VASP.", "The gap in r²SCAN is typically 20 to 30% too narrow, by our tests."], "structure": {"cell": {"a": 11.599, "b": 4.066, "c": 27.593}, "sites": [["Pr", "4c", 0.0581, 0.25, 0.078], ["Pr", "4c", 0.0615, 0.25, 0.8072], ["Pr", "4c", 0.0994, 0.25, 0.5356], ["Pr", "4c", 0.1251, 0.25, 0.2835], ["Pr", "4c", 0.2549, 0.25, 0.6711], ["Pr", "4c", 0.2515, 0.25, 0.9359], ["N", "4c", 0.3867, 0.25, 0.7379], ["N", "4c", 0.4014, 0.25, 0.9861], ["N", "4c", 0.4381, 0.25, 0.6254], ["S", "4c", 0.2935, 0.25, 0.1023], ["S", "4c", 0.3095, 0.25, 0.3622], ["S", "4c", 0.357, 0.25, 0.4942], ["S", "4c", 0.3646, 0.25, 0.2355], ["Br", "4c", 0.4613, 0.25, 0.8627]], "relaxed_in": "r²SCAN", "starting_structure": "a measured one from the Crystallography Open Database"}, "values": {"bulk_modulus_GPa": 76.3, "shear_modulus_GPa": 38.8, "young_modulus_GPa": 99.4, "poisson_ratio": 0.28, "elastically_stable": true, "elastic_constants_GPa": {"C11": 108, "C12": 58.8, "C13": 42.9, "C22": 140, "C23": 51.7, "C33": 139, "C44": 37.5, "C55": 34.0, "C66": 47.4}, "density_g_per_cm3": 5.59, "hydrostatic_bulk_modulus_GPa": 75.6, "bulk_modulus_bounds_GPa": [75.6, 77.0], "shear_modulus_bounds_GPa": [38.2, 39.3], "universal_anisotropy_index": 0.17, "bulk_over_shear_modulus": 1.97, "young_moduli_along_x_y_z_GPa": [79.2, 101, 115], "linear_compressibilities_along_x_y_z_per_TPa": [5.91, 3.12, 4.2], "longitudinal_sound_speed_km_per_s": 4.78, "transverse_sound_speed_km_per_s": 2.63, "mean_sound_speed_km_per_s": 2.93, "debye_temperature_K": 306, "minimum_lattice_thermal_conductivity_W_per_m_K": 0.69}, "ground_state": {"method": "r²SCAN", "program": "our DFT code", "energy_above_hull_meV_per_atom": 0, "magnetic_order_without_4f_moments": "none"}, "run_times": {"this_property": ["Our DFT code, r²SCAN relaxation in a fixed cell for the elastic constants, 7 runs (56 atoms, 16 k-points): from 86 s (6 steps) to 2.8 min (5 steps) on 16 vCPUs (Intel Xeon), summing to 14 min."]}}